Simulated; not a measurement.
{"formula": "CaLaSi", "space_group": "Pnma", "property": "electric field gradients and quadrupole couplings", "method": {"name": "r²SCAN", "program": "dft", "known_error": "In our tests on 74 crystals, none a known magnet or with a U, 83 quadrupole couplings lay typically 10% from the measured ones, but small ones can be far off, and in four salts with nearly degenerate d orbitals Fe's Mössbauer splittings were mostly 1.6 to 3 times too large."}, "notes": ["The gradients are for atoms at rest. Vzz is the tensor's principal value of largest size. A coupling is the size of eQVzz/h, for the isotope's tabulated quadrupole moment Q (Stone, IAEA, INDC(NDS)-0833, 2021).", "The gradients are those of the magnetic state, whose order, uneven filling of the orbitals or slight distortion can give a site a gradient or an asymmetry that the structure's symmetry forbids. Where it makes a site's atoms differ, the largest is given. An NQR line leaves out the hyperfine field of that order, which would split it.", "The remaining notes are on the crystal's structure and ground state.", "r²SCAN can give a metal moments that are too large, or that the real one lacks, and can choose the wrong order."], "caution": "Some of these results are doubtful; see the notes after them.", "values": {"sites": {"Ca": {"Vzz_1e21_V_per_m2": -1.71, "asymmetry": 0.3, "isotope": "43Ca", "quadrupole_coupling_size_MHz": 1.69, "highest_NQR_line_MHz": 0.358}, "La": {"Vzz_1e21_V_per_m2": 8.71, "asymmetry": 0.43, "Vzz_axis": "towards a neighbouring Si", "isotope": "139La", "quadrupole_coupling_size_MHz": 43.4, "highest_NQR_line_MHz": 9.12}, "Si": {"Vzz_1e21_V_per_m2": -0.77, "asymmetry": 0.52}}}, "structure": {"cell": {"a": 8.036, "b": 4.565, "c": 9.43}, "sites": [["Ca", "4c", 0.1439, 0.25, 0.0637], ["La", "4c", 0.0305, 0.25, 0.6655], ["Si", "4c", 0.2608, 0.25, 0.3698]], "relaxed_in": "r²SCAN", "starting_structure": "a calculated one from the Alexandria database"}, "ground_state": {"method": "r²SCAN", "program": "dft", "energy_above_hull_meV_per_atom": 56, "magnetic_order": "ferromagnetic"}, "notes_on_the_results": {"notes": ["At Ca and Si, a coarser mesh of k-points may change the gradient by up to a quarter, or by 0.04 × 10²¹ V/m² where it is small."]}, "run_times": {"this_property": ["r²SCAN single point with electric field gradients, 2 runs (12 atoms, spin-polarised): 25 s (270 k-points) and 86 s (540 k-points) on 16 vCPUs."]}}